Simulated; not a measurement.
{"reaction": "TiCl2(NMe2)2 → TiCl2(NMe2) + NMe2", "what": "Loss of NMe2 from dichlorobis(dimethylamido)titanium as a radical, in the gas", "ligands": {"NMe2": "dimethylamido"}, "about": "Each species is calculated as one uncharged molecule in vacuum, in its lowest form found, whatever its form in a real solid, liquid or vapour. Molecules are chosen to fill series, and some have never been made.", "series": ["Loss of NMe2 from MCl2(NMe2)2 as a radical, in the gas", "Loss of X from TiCl2X2 as a radical, in the gas", "Loss of NMe2 from Ti(NMe2)2Z2 as a radical, in the gas", "Loss of NMe2 from Ti(NMe2)ₙCl₄₋ₙ as a radical, in the gas"], "method": {"program": "The DFT code, in Gaussian basis sets, with all electrons and scalar relativity (X2C).", "structures": "Shapes, conformers and spins were searched with the learned potential OrbMol-v2. The lowest few of each spin were then relaxed in PBE0-D3(BJ), which also gave the harmonic vibrations. That used x2c-TZVPPall on C and H, and the energies' basis on other atoms.", "energies": "Single points on those structures, each with a search for lower electronic states, in x2c-TZVPPall (quadruple zeta from K on) with added diffuse functions, and with no counterpoise correction. Open shells are unrestricted, and so is a singlet where that lowers it. Each species has the spin that is lowest in ωB97M-V, which is the main method. ωB97M(2) is a double hybrid. Its second-order term can fail badly for a partly filled d shell, above all in the first row.", "CCSD(T)": "On restricted Hartree–Fock orbitals, in x2c-TZVPPall, plus MP2's change on going to x2c-QZVPPall with added diffuse functions. Hf to Hg instead have cc-pwCVTZ-PP and cc-pwCVQZ-PP, with core potentials. The valence is correlated, with any shells just under it, and the rest is frozen. It isn't extrapolated to a complete basis.", "thermal_terms": "An ideal gas at 1 bar, of rigid rotors with PBE0-D3(BJ)'s unscaled harmonic vibrations. The entropy of modes under about 100 cm⁻¹ is damped by Grimme's formula. Only one conformer counts, so entropies and free energies of floppy molecules are rough. All the methods share these terms, and the spin–orbit shift.", "charges_and_bond_orders": "Intrinsic charges and spin populations come from the DFT code's own form of intrinsic atomic orbitals, and bond orders are Wiberg–Mayer indices in similar orbitals.", "spin_orbit_coupling": "Only degenerate radicals' first-order lowering is counted, from their PBE0 orbitals, or for a free atom from the DFT code's built-in PBE atom."}, "check_against_measurements": "This reaction counts as unchecked, as the check had too few cases like it. On 30 measured transition metals' bond enthalpies (nearly all to F, Cl or methyl, and none of them to Zr or Hf), ωB97M-V is off by a mean of 18 kJ/mol (4.8%), and passes the marks that were set beforehand.", "check_of_the_search": "Of 139 random reactions that were searched again, with 2.5 times the effort and other random starts, 0 of 263 species and 2 of 32 saddles came out over 4 kJ/mol lower. The largest fall in a barrier was 41 kJ/mol (13%). The reaction enthalpies moved by a mean of 0.1 kJ/mol (0.04%). That leaves out 1 whose repeat hadn't ended.", "doubts": ["Some of these results are doubtful; see the notes after them."], "products_less_reactants": {"enthalpy_at_298_K_kJ_per_mol": {"ωB97M-V": 290.4, "PBE0-D3(BJ)": 296.0, "r²SCAN-D4": 311.8, "ωB97M(2)": 323.9, "CCSD(T)": 330.7}, "agreement": "The 5 values agree on its sign. They span 40 kJ/mol, or 14% of ωB97M-V's.", "its_parts_kJ_per_mol": {"ωB97M-V electronic energy": 302.0, "spin–orbit shift": 0.0, "PBE0-D3(BJ) zero-point energy": -13.5, "heating to 298 K": 2.0}, "PBE0-D3(BJ)_entropy_at_298_K_J_per_mol_K": 185, "ωB97M-V_Gibbs_energy_at_1_bar_kJ_per_mol": {"298 K": 235, "500 K": 197, "700 K": 160}, "D3(BJ)_dispersion's_part_of_PBE0's_value_kJ_per_mol": 20.3}, "the_broken_bond_in_PBE0-D3(BJ)": {"ligand": "NMe2", "distances_Å": {"Ti–N": 1.851}, "bond_order": 1.12, "relaxed_force_constant_N_per_m": 361, "ligand's_intrinsic_charge_e": -0.18, "ligand's_Bader_charge_e": -0.39, "electronic_energy_to_part_the_unrelaxed_fragments_kJ_per_mol": 334, "their_relaxation_afterwards_kJ_per_mol": {"the rest": -25, "the ligand": -2}}, "ceilings_on_the_rate": {"method": "A rough ceiling, as no path was searched: the equilibrium constant, times the rate at which the two products would rejoin if every collision of hard spheres 5 Å across did so, and at most kT/h. A barrier to rejoining, a change of spin or the need to line up makes the real rate lower, perhaps by powers of ten. It's the forward rate alone, in the high-pressure limit, so a small molecule at a reactor's pressure can be far slower, and a surface far faster. The rates aren't checked against measurements, and an error of 10 kJ/mol changes one 8-fold at 300 °C. The methods share their entropies, whose error can be tenfold too, and isn't in the spread.", "200 °C": {"log10_of_the_rate_per_s": {"ωB97M-V": -12.5, "PBE0-D3(BJ)": -13.1, "r²SCAN-D4": -14.9, "ωB97M(2)": -16.2, "CCSD(T)": -17.0}, "spread_across_methods_in_powers_of_ten": 4.4, "in_ωB97M-V": {"set_by": "the products' parting", "ΔH_kJ_per_mol": 289, "log10_of_the_prefactor_of_exp(−ΔH/RT)_per_s": 19.4}}, "300 °C": {"log10_of_the_rate_per_s": {"ωB97M-V": -7.0, "PBE0-D3(BJ)": -7.5, "r²SCAN-D4": -8.9, "ωB97M(2)": -10.0, "CCSD(T)": -10.7}, "spread_across_methods_in_powers_of_ten": 3.7, "in_ωB97M-V": {"set_by": "the products' parting", "ΔH_kJ_per_mol": 288, "log10_of_the_prefactor_of_exp(−ΔH/RT)_per_s": 19.2}}, "400 °C": {"log10_of_the_rate_per_s": {"ωB97M-V": -3.1, "PBE0-D3(BJ)": -3.5, "r²SCAN-D4": -4.8, "ωB97M(2)": -5.7, "CCSD(T)": -6.2}, "spread_across_methods_in_powers_of_ten": 3.1, "in_ωB97M-V": {"set_by": "the products' parting", "ΔH_kJ_per_mol": 286, "log10_of_the_prefactor_of_exp(−ΔH/RT)_per_s": 19.1}}}, "species": [{"species": "TiCl2(NMe2)2", "name": "dichlorobis(dimethylamido)titanium", "formula": "C4H12Cl2N2Ti", "spin": "singlet", "starts_relaxed": {"by the learned potential": 32, "by DFT, until clearly higher": 2}, "in_PBE0-D3(BJ)": {"bonds_to_the_centre": [{"ligand": "Cl", "count": 1, "distances_Å": {"Ti–Cl": 2.241}, "bond_order": 0.83, "relaxed_force_constant_N_per_m": 204, "ligand's_intrinsic_charge_e": -0.47}, {"ligand": "Cl", "count": 1, "distances_Å": {"Ti–Cl": 2.23}, "bond_order": 0.88, "relaxed_force_constant_N_per_m": 209, "ligand's_intrinsic_charge_e": -0.44}, {"ligand": "NMe2", "count": 2, "distances_Å": {"Ti–N": 1.848}, "bond_order": 1.14, "relaxed_force_constant_N_per_m": 366, "ligand's_intrinsic_charge_e": -0.17}], "angles_degrees": {"Cl–Ti–Cl": [113], "Cl–Ti–N": [108, 109, 110, 111], "N–Ti–N": [105]}, "centre's_charge_e": {"intrinsic": 1.25, "Bader": 2.07}, "dipole_moment_D": 4.34, "highest_filled_level_eV": -6.96, "orbital_gap_eV": 5.06, "zero_point_energy_kJ_per_mol": 437.5, "entropy_at_298_K_J_per_mol_K": 497, "strongest_harmonic_infrared_bands_[cm⁻¹,km/mol]": [[473, 142], [622, 81], [986, 193], [1302, 78], [2998, 276]], "atoms_Å": "Ti 0.000 0.000 0.000; Cl 2.239 -0.032 0.086; Cl -0.797 1.522 -1.422; C -0.073 -2.800 0.277; N -0.664 -1.674 -0.411; C -1.681 -2.039 -1.367; H 0.684 -2.467 0.991; H 0.415 -3.481 -0.430; H -0.834 -3.365 0.829; H -1.270 -2.704 -2.137; H -2.081 -1.152 -1.856; H -2.507 -2.566 -0.874; C -0.195 1.663 2.193; N -0.632 0.377 1.698; C -1.465 -0.347 2.619; H 0.434 2.174 1.457; H 0.398 1.553 3.109; H -1.051 2.316 2.403; H -2.374 0.221 2.854; H -0.939 -0.535 3.563; H -1.762 -1.303 2.191"}}, {"species": "TiCl2(NMe2)", "name": "dichloro(dimethylamido)titanium", "formula": "C2H6Cl2NTi", "spin": "doublet", "⟨S²⟩_in_ωB97M-V": 0.755, "starts_relaxed": {"by the learned potential": 24, "by DFT, until clearly higher": 1}, "in_PBE0-D3(BJ)": {"bonds_to_the_centre": [{"ligand": "Cl", "count": 2, "distances_Å": {"Ti–Cl": 2.226}, "bond_order": 0.89, "relaxed_force_constant_N_per_m": 213, "ligand's_intrinsic_charge_e": -0.47}, {"ligand": "NMe2", "count": 1, "distances_Å": {"Ti–N": 1.86}, "bond_order": 1.13, "relaxed_force_constant_N_per_m": 360, "ligand's_intrinsic_charge_e": -0.22}], "angles_degrees": {"Cl–Ti–Cl": [124], "Cl–Ti–N": [118]}, "centre's_charge_e": {"intrinsic": 1.15, "Bader": 1.77}, "centre's_intrinsic_spin_population": 1.11, "dipole_moment_D": 3.73, "highest_filled_level_eV": -6.42, "orbital_gap_eV": 4.37, "zero_point_energy_kJ_per_mol": 221.2, "entropy_at_298_K_J_per_mol_K": 403, "strongest_harmonic_infrared_bands_[cm⁻¹,km/mol]": [[380, 50], [487, 150], [609, 77], [994, 128], [3002, 128]], "atoms_Å": "Ti 0.000 0.000 0.000; Cl -1.307 -1.704 0.585; Cl -0.728 2.065 -0.408; C 2.788 0.694 -0.503; N 1.825 -0.328 -0.156; C 2.424 -1.626 0.063; H 3.320 0.431 -1.425; H 2.296 1.655 -0.657; H 3.532 0.815 0.293; H 2.943 -1.973 -0.838; H 1.665 -2.365 0.324; H 3.155 -1.585 0.879"}}, {"species": "NMe2", "name": "dimethylaminyl radical", "formula": "C2H6N", "smiles": "C[N]C", "spin": "doublet", "⟨S²⟩_in_ωB97M-V": 0.754}], "notes_on_the_results": {"doubts": ["ωB97M-V's reaction energy is 40 kJ/mol below CCSD(T)'s 342 (both electronic), so the main value is unsure."]}, "run_times": ["search over shapes, conformers and spins, with the learned potential OrbMol-v2, 3 runs (9 to 21 atoms): 11 to 159 s each on 4 vCPUs (AMD EPYC).", "PBE0-D3(BJ) relaxations and vibrations, in the DFT code (21 atoms): 512 s on 8 vCPUs (AMD EPYC).", "single points in four functionals, with PBE0's charges and bond orders, in the DFT code (21 atoms): 209 s on 8 vCPUs (AMD EPYC).", "PBE0-D3(BJ) relaxations and vibrations, in the DFT code, 2 runs (9 to 12 atoms): 16 to 469 s each on 4 vCPUs (AMD EPYC).", "single points in four functionals, with PBE0's charges and bond orders, in the DFT code, 2 runs (9 to 12 atoms): 31 to 370 s each on 4 vCPUs (AMD EPYC).", "CCSD(T) in a triple-zeta basis, and MP2 in a quadruple-zeta one, in the DFT code (21 atoms): 551 s on 32 vCPUs (AMD EPYC).", "CCSD(T) in a triple-zeta basis, and MP2 in a quadruple-zeta one, in the DFT code (12 atoms): 1,093 s on 16 vCPUs (AMD EPYC).", "CCSD(T) in a triple-zeta basis, and MP2 in a quadruple-zeta one, in the DFT code (9 atoms): 28 s on 8 vCPUs (AMD EPYC).", "PBE0-D3(BJ) single points of the two unrelaxed fragments, in the DFT code (12 atoms): 20 s on 8 vCPUs (AMD EPYC)."]}